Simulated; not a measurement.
{"formula": "Y2Fe2In", "space_group": "Cmmm", "property": "magnetic moments under pressure", "method": {"name": "r²SCAN, from cells of slightly less and more volume with the shape and atoms relaxed, at 0 K", "program": "dft", "known_error": "In our tests of r²SCAN on three strongly magnetic metals, the net moment's fall with pressure was within 12% of the measured one in two of them, but three times too small in YFe₂, and in 29 crystals whose d ln m/d ln V was 1 or more, another meta-GGA found no magnetic order in half, and typically differed by a factor of two in the rest."}, "notes": ["The remaining notes are on the crystal's structure and ground state.", "r²SCAN puts the magnetic metals Cr, Fe and Co too low in energy beside many of their compounds, so one that has been made can seem unstable, most of all where that element is among its competing phases.", "r²SCAN can give a metal moments that are too large, or that the real one lacks, and can choose the wrong order."], "structure": {"cell": {"a": 4.027, "b": 14.351, "c": 3.739}, "sites": [["Y", "4i", 0, 0.1339, 0], ["Fe", "4j", 0, 0.2952, 0.5], ["In", "2c", 0.5, 0, 0.5]], "relaxed_in": "r²SCAN", "starting_structure": "a guess, made by putting other elements into another crystal's structure, and relaxing or resizing it with learned potentials"}, "values": {"log_moment_slope_with_log_volume": 0.66, "hydrostatic_bulk_modulus_GPa": 68.1}, "ground_state": {"method": "r²SCAN", "program": "dft", "energy_above_hull_meV_per_atom": 150, "magnetic_order": "ferromagnetic"}, "notes_on_the_results": {"notes": ["With 2% less and more volume (steps of 0.02 in ln V), and the shape and atoms relaxed, in the same magnetic order, the pressure changes by +1.42 and −1.30 GPa, which is a bulk modulus of 68.1 GPa. Each 1% of volume changes a by 0.26%, b by 0.30% and c by 0.43%.", "The integral of the spin density's size, which is 1.37 μB per atom, changes by −1.34% when squeezed and by +1.30% when stretched, so d ln m/d ln V is 0.66. The net moment changes by −0.024 and +0.024 μB per formula unit."]}, "run_times": {"this_property": ["r²SCAN relaxation in a fixed cell, 8 runs (5 atoms, 936 k-points, spin-polarised): from 9 s (3 steps) to 40 s (4 steps) on 16 vCPUs, summing to 3.2 min."]}}